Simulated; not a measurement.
{"formula": "TiTaV4", "space_group": "F-43m", "property": "optical response and colour of a metal", "method": {"name": "r²SCAN", "program": "dft", "known_error": "In our tests on 21 metals, its reflectance near 633 nm missed the measured one by 4 percentage points in the median, but by 19 to 28 in copper, TiN and AuAl₂, and in an earlier test by 38 in VN."}, "notes": ["The spectrum is that of independent particles, without local fields or spin–orbit coupling. The free electrons' damping isn't calculated, but taken as 0.1 eV. The transitions between bands are smeared by 0.1 eV, and their lifetimes, which would smooth peaks and dips, are left out.", "A reflectance is a flat surface's at normal incidence, and the colour is that of its mirror reflection in daylight. They and ε are means over polarisations. The film is free-standing and has that mean ε, and the sunlight is AM1.5G. The sphere is far smaller than the wavelength, and a value for a range is a mean over photon energy. The dip is the lowest clear local minimum from 390 to 750 nm, and its place is only rough.", "These are the figures of the magnetic order that is given, and can change much with that order. The plasma energy and colour can be far off if the moments are false.", "The lowest plasmon is taken as the first energy at which ε₁ rises through zero with an ε₂ under 2, or under 5 if that zero is sharp. The strongest peak of energy loss can lie far higher. Over 8 eV ε₁ often grazes zero, so the plasmon can be many eV wide, and another zero could have counted. Its energy hasn't been tested against measurement."], "caution": "The crystal's structure or ground state is in some doubt; see the notes after the results.", "structure": {"cell": {"a": 7.088}, "sites": [["Ti", "4a", 0, 0, 0], ["Ta", "4c", 0.25, 0.25, 0.25], ["V", "16e", 0.625, 0.625, 0.625]], "relaxed_in": "r²SCAN", "starting_structure": "a calculated one from the Alexandria database"}, "values": {"unscreened_plasma_energy_of_free_electrons_eV": 3.48, "lowest_plasmon_eV": 10.53, "interband_onset_eV": null, "reflectance_percent": {"450 nm": 60, "550 nm": 67, "633 nm": 64, "650 nm": 63}, "permittivity_at_633_nm": {"ε1": 5.9, "ε2": 43}, "dip_in_reflectance": {"wavelength_nm": 400, "reflectance_percent": 54}, "interband_ε2": {"0.5 eV": 90, "0.75 eV": 42, "1 eV": 38, "1.25 eV": 33, "1.5 eV": 32, "2 eV": 43, "3 eV": 17, "5 eV": 11}, "colour_CIELAB": {"L*": 85, "a*": -4, "b*": 4, "C*": 6}, "sunlight_absorbed_by_an_opaque_piece_percent": 37, "daylight_through_a_10_nm_film_percent": 10, "absorption_of_a_small_sphere_in_water_um2_per_um3": {"400 to 700 nm": 10, "700 to 1350 nm": 3.7}, "mean_interband_ε2_from_800_to_2500_nm": 42}, "ground_state": {"method": "r²SCAN", "program": "dft", "energy_above_hull_meV_per_atom": 77, "magnetic_order": "ferromagnetic", "kind_of_order_is_decided_in_this_method": false}, "notes_on_the_results": {"notes": ["The mean ε₁ first rises through zero at 0.97 eV, but with an ε₂ of 39 that is too damped to count as a plasmon. The lowest zero that is sharp, or has little loss, is the plasmon at 10.53 eV.", "Up to 8 eV, the mean ε₂ of the transitions between bands has local peaks of 43 at 2.0 eV and 21 at 4.6 eV. It is already over 1 at 0.3 eV, the lowest energy that is looked at, so no onset is given. A clear window, in which it stays under 1 just above the plasmon, is looked for only where the plasmon lies under 5 eV.", "Between 0.5 and 5 eV, a small sphere of it in water absorbs with its most prominent peak at 4.24 eV, where its cross-section for each volume is 30 μm² per μm³ and ε is −2.1 + 15i. The sphere's plasmon needs ε₁ near −3.5 and a small ε₂.", "The remaining notes are on the crystal's structure and ground state.", "The magnetic order is undecided, since the lowest states are too close to rank with confidence. DFT often gives a metal weak moments that the real one lacks, so this one's may not be real."]}, "run_times": {"this_property": ["r²SCAN single point with independent-particle optics (6 atoms, 1,024 k-points, 98 bands, k·p interpolation between the k-points, spin-polarised): 74 s on 4 vCPUs (AMD EPYC)."]}}